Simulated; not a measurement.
{"property": "energy of a planar fault", "host": "Cu", "host_structure": "fcc", "fault": "intrinsic stacking fault on (1 1 1)", "condition": "+3% of normal strain", "series": ["The intrinsic stacking fault on (1 1 1) in fcc Cu, by normal strain"], "definition": "The energy is the excess over the perfect crystal, for each unit of the fault's area. The strain lies along the normal, with the plane's lattice held. Every functional's energy is at r²SCAN's constant normal stress, and counts the work done against that, which is most of the strain's effect, so their agreement on it says little.", "method": "r²SCAN, with plane waves and PAW, in a periodic cell of 11 atoms with no vacuum, and one fault in its 23 Å. The stacking defines the structure, so none was searched for. The atoms and the cell relaxed along the normal, keeping the threefold symmetry. The plane waves faded out smoothly about a cutoff of 450 eV, with Gaussian smearing of 0.2 eV, and energies are taken to zero width. It was relaxed on 24×24×3 k-points, and its energy is on 44×44×5. The DFT code's search for lower electronic states ran on each final structure, and included magnetic ones. PBEsol, RPBE and LDA repeated it as single points on r²SCAN's structures, at 360, 360 and 360 eV. The structures were scaled by 0.997 for PBEsol, 1.027 for RPBE and 0.984 for LDA, which brings the pure host to that functional's own volume. There is no spin–orbit coupling, and no vibration or temperature. Neighbours are listed out to 3.08 Å, or to 1.22 times the nearest one's distance if that is more.", "known_errors": "Against measured intrinsic faults in eight fcc metals, three of them from compilations, the median error was 7% (11 mJ/m²) in r²SCAN, 9% in PBEsol and 21% in RPBE. Other stackings weren't checked, nor any hcp metal but Co. Cells half as long again moved 14 faults' energies by 1.2 mJ/m² (0.5%) on average, and at most by 9 (2.5%). A metal's expansion is an estimate, corrected by the finer mesh's stress and a guessed stiffness, and can differ by 0.05 Å from its relaxed structure's. The effect of strain or of carriers hasn't been checked against measurements.", "fault_energy_mJ_per_m2": {"r2SCAN": 40.6, "PBEsol": 37.6, "RPBE": 29.3, "LDA": 40.7}, "agreement": "The methods agree on the sign. They span 11.4, or 31% of their mean size.", "at_the_fault_r2SCAN": {"energy_for_each_cell_of_the_plane_meV": 14.0, "area_of_that_cell_ang2": 5.54, "on_the_coarser_mesh_mJ_per_m2": 44.0, "expansion_along_the_normal_ang": 0.01, "layers_by_cubic_or_hexagonal_stacking": "ccccchhcccc", "nearest_inequivalent_atoms": [{"element": "Cu", "height_ang": -5.32, "stacking": "cubic", "neighbours_ang": "6 Cu at 2.528, 6 Cu at 2.579", "bader_charge_e": 0.0}, {"element": "Cu", "height_ang": -3.2, "stacking": "cubic", "neighbours_ang": "6 Cu at 2.528, 6 Cu at 2.579", "bader_charge_e": 0.0}, {"element": "Cu", "height_ang": -1.07, "stacking": "hexagonal", "neighbours_ang": "6 Cu at 2.528, 3 Cu at 2.581, 3 Cu at 2.587", "bader_charge_e": 0.0}]}, "perfect_crystal_r2SCAN": {"space_group": "Fm-3m (225)", "unstrained_cell_to_which_the_indices_refer": {"a_ang": 3.576, "b_ang": 3.576, "c_ang": 3.576, "alpha": 90.0, "beta": 90.0, "gamma": 90.0}, "bulk_modulus_at_fixed_shape_and_sites_GPa": 162, "stress_xx_yy_zz_GPa_tension_positive": [2.6, 2.6, 7.6], "atoms": [{"element": "Cu", "neighbours_ang": "6 Cu at 2.528, 6 Cu at 2.579", "bader_charge_e": 0.0}]}, "structure_r2SCAN": {"space_group": "P-3m1 (164)", "cell_ang": [[2.528, 0.0, 0.0], [1.264, 2.19, 0.0], [0.0, 0.0, 23.401]], "atoms_ang": ["Cu 0.000 0.000 -0.005", "Cu 2.528 1.460 2.121", "Cu 1.264 0.730 4.248", "Cu 0.000 0.000 6.374", "Cu 2.528 1.460 8.499", "Cu 1.264 0.730 10.628", "Cu 2.528 1.460 12.763", "Cu 1.264 0.730 14.892", "Cu 0.000 0.000 17.017", "Cu 2.528 1.460 19.143", "Cu 1.264 0.730 21.269"]}, "run_times": ["r²SCAN relaxation of the perfect crystal, in the DFT code (1 atoms): 12 s on 8 vCPUs (AMD EPYC).", "r²SCAN relaxation of a fault, with single points of it and of the perfect crystal, in the DFT code (11 atoms): 249 s on 16 vCPUs (AMD EPYC).", "PBEsol search for the perfect crystal's volume, in the DFT code (1 atoms): 4 s on 8 vCPUs (AMD EPYC).", "PBEsol single points on r²SCAN's structures, in the DFT code (11 atoms): 78 s on 16 vCPUs (AMD EPYC).", "RPBE search for the perfect crystal's volume, in the DFT code (1 atoms): 6 s on 8 vCPUs (AMD EPYC).", "RPBE single points on r²SCAN's structures, in the DFT code (11 atoms): 82 s on 16 vCPUs (AMD EPYC).", "LDA search for the perfect crystal's volume, in the DFT code (1 atoms): 4 s on 8 vCPUs (AMD EPYC).", "LDA single points on r²SCAN's structures, in the DFT code (11 atoms): 79 s on 16 vCPUs (AMD EPYC)."]}